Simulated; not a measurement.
{"formula": "CsHgSnS3", "space_group": "C2/m", "property": "point defect", "of": {"defect": "Sn vacancy"}, "method": {"name": "r²SCAN+rVV10 supercell at one k-point, searched from several starting structures in PBEsol, corrected for its size, and set against HSE06's band edges", "program": "VASP 6.6.1, with our DFT code for the band edges and the permittivity, and pydefect 0.10.1 for the correction"}, "notes": ["Charges from +2 to −2 were calculated, in a supercell of 48 atoms whose images lie 11.9 Å apart. There, at one mean-value k-point, away from Γ, VASP relaxed twelve defect structures with PBEsol, and then, with r²SCAN+rVV10, the best at each charge that the defect held. A relaxation stops, often at its first step in the second functional, once it is predicted to gain under 4 meV more in the first or 8 meV in the second, and that gain is counted. One that runs out of steps may have up to 50 meV left. The size correction (after Kumagai and Oba) uses a static permittivity of 9.8 to 13.4 by axis.", "Only the nearest neighbours are listed, so longer bonds may be left out.", "The remaining notes are on the crystal's structure and ground state.", "The gap in r²SCAN+rVV10 is typically 20 to 30% too narrow, by our tests."], "caution": "Some of these results are doubtful; see the notes after them.", "structure": {"cell": {"a": 12.041, "b": 7.959, "c": 8.883, "beta": 119.92}, "sites": [["Cs", "4i", 0.1884, 0, 0.692], ["Hg", "4g", 0, 0.2279, 0], ["Sn", "4i", 0.4508, 0, 0.3176], ["S", "4i", 0.2333, 0, 0.1057], ["S", "8j", 0.0625, 0.2511, 0.2973]], "relaxed_in": "r²SCAN+rVV10", "starting_structure": "a calculated one from the Alexandria database"}, "values": {"stable_charges": null, "transition_levels": null, "formation_energy_with_fermi_level_at_valence_band_top_eV": null, "formation_energy_with_fermi_level_in_mid_gap_eV": null}, "ground_state": {"method": "r²SCAN+rVV10", "program": "our DFT code", "energy_above_hull_meV_per_atom": 73, "magnetic_order": "none"}, "notes_on_the_results": {"notes": ["The band edges are HSE06's, by our DFT code, 2.2 eV apart. Aligned by the mean electrostatic potential, HSE06's valence-band top lies 0.29 eV below r²SCAN+rVV10's, and its conduction-band bottom 0.20 eV above r²SCAN+rVV10's, whose gap is 1.70 eV with the supercell's settings. These values leave out spin–orbit coupling, which narrows the ground state's gap by 0.02 eV. Unless it is said below, a deep level stays put while those edges move, so its depth changes by that edge's shift.", "The defect's levels aren't settled, since at a charge of 0 and −2 the whole cell rearranged. Started from the same rearrangement, the perfect supercell gains nothing that matters in PBEsol, so the rearrangement is the defect's own, and reaches too far for this cell.", "The study goes on without counting those runs of the defect, so none of the numbers below is settled. That leaves no calculated state at a charge of 0 and −2, though one there may be stable. It may lie far lower, so any formation energy below may be far too high, and any charge beyond those that were calculated is a guess. As the Fermi level rises through the gap, the defect's charge goes from +2 to +1, then 0. (+2/+1) lies 0.84 eV above the valence-band top and 1.35 eV below the conduction-band bottom. (+1/0) isn't settled: at a charge of 0, a state that holds its electron may be missing. It isn't known whether the defect can turn negative.", "At a charge of +1, with one unpaired electron and 60% of the atoms' spin on one Sn and one S, one S atom nearby moves 2.2 Å, into the empty site, and then has 2 S at 2.05 Å. At a charge of +2, one S atom nearby moves 2.5 Å, into the empty site, and then has 2 S at 2.06 Å.", "Formation energy, not settled: 1.61 eV with the Fermi level in mid-gap (−0.33 eV at the valence-band top and 2.65 eV or less at the conduction-band bottom), under the conditions of growth that favour the defect most, with a chemical potential, counted from the element at 0 K, of −0.69 eV for Sn, in equilibrium with solid HgS from the Materials Project, solid CsSnS₂ from Alexandria, solid Cs₂SnS₃ (structure by analogy) and solid Cs₂Hg₃Sn₂S₈ from the Materials Project. Under the conditions that favour it least, it costs 0.10 eV more. Where the energy is below zero, the defect would form until it had moved the Fermi level. These energies put the crystal 73 meV per atom above its competing phases of other formulas, so it is taken as level with them, which narrows the chemical potentials' range or fixes them.", "At a charge of +2 the defect can capture an electron from the conduction-band bottom, which frees 1.35 eV. Its luminescence isn't settled, since its levels aren't, so these numbers are only for information. The atoms then move, by 13.7 amu^½ Å in mass-weighted distance, and give 0.79 eV to phonons, so the emission peaks at 0.56 eV. Of that relaxation, 0.18 eV is the correction for the cell's size, mostly for the ions' polarisation beyond it. The motion and its forces are only those within the cell. By the forces that set off that motion, the phonons' mean energy is 13 meV, and so the Huang–Rhys factor is 59. That makes the band 0.24 eV wide at half its height in the cold, and 0.48 eV at 300 K. The two states' parabolas cross 0.10 eV up, which is the classical barrier to capture without light. Any error in HSE06's gap passes into these energies.", "At a charge of +2, 0 and −2 at least one starting structure didn't settle, or rearranged the whole cell, and is left out.", "These further numbers aren't settled. States at a charge of 0 and −2 aren't counted, since the whole cell rearranged. If they are counted, then by r²SCAN+rVV10's own states, at +2, +1, 0 and −2, the metastable (+1/0) lies 0.74 eV above the valence-band top, (+2/0) lies 0.79 eV above the valence-band top and (0/−2) lies 0.65 eV below the conduction-band bottom. The formation energy in mid-gap is then 1.25 eV, under the conditions of growth that favour the defect most."], "on_the_method": {"known_error": "This sort of defect wasn't checked systematically, but donors' levels deeper than 0.1 eV were 0.4 eV from measured ones on average, and anion vacancies' 0.6 eV; formation energies were 0.5 eV off for Schottky and Frenkel pairs, nearly all in halides, and a like calculation of neutral oxygen vacancies was 0.8 eV off."}}, "run_times": {"this_property": ["Our DFT code, r²SCAN single point, 2 runs (12 atoms): 10 s (36 k-points) and 26 s (100 k-points) on 4 vCPUs (Intel Xeon).", "Our DFT code, r²SCAN single point with band energies (12 atoms, 36 k-points, bands at 72 k-points): 14 s on 16 vCPUs (Intel Xeon).", "Our DFT code, r²SCAN single point with band energies, 3 runs (12 atoms): from 17 s (48 k-points, bands at 4 k-points) to 25 s (36 k-points, bands at 30 k-points) on 4 vCPUs (Intel Xeon), summing to 62 s.", "Our DFT code, HSE06 single point with band energies (12 atoms, 36 k-points, bands at 2 k-points): 95 s on 16 vCPUs (Intel Xeon).", "Our DFT code, r²SCAN DFPT Γ-point phonons, permittivity and Born charges with their ground state (12 atoms, 45 k-points, further k-points of its own for the field's response): 56 s on 16 vCPUs (Intel Xeon).", "Our DFT code, r²SCAN DFPT Γ-point phonons with their ground state (12 atoms, 160 k-points): 62 s on 16 vCPUs (Intel Xeon).", "pydefect, finite-size charge corrections, 13 runs: 2 s each on 4 vCPUs (AMD EPYC), summing to 26 s.", "Its runs, timed or not, include those on the perfect crystal, and any on an element, but not those behind its hull of competing phases."]}}